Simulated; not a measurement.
{"formula": "ScAu", "space_group": "Pm-3m", "property": "Bader charges", "method": {"name": "r²SCAN, with Bader's analysis of the density", "program": "our DFT code", "known_error": "In our tests on over 100 crystals, our DFT code's and VASP's mean charges of an element differed by 0.01 e in the median, and by about 0.3 e at most, in perchlorates, where our DFT code's match a calculation with all the electrons."}, "notes": ["A Bader charge is not an oxidation state: in a salt it's usually smaller, and in an alloy it also counts how the atoms share the space.", "Our own script averages the atoms' charges, and gives any maximum of the density on a bond between two like atoms of a non-metal or metalloid to those atoms.", "Electrons between the atoms, as in an electride, count as an atom's unless the density has a maximum there.", "The values leave out spin–orbit coupling."], "values": {"mean_charges_e": {"Sc": 1.66, "Au": -1.66}, "mean_basin_volumes_Å3": {"Sc": 11.0, "Au": 27.8}}, "structure": {"cell": {"a": 3.384}, "sites": [["Sc", "1a", 0, 0, 0], ["Au", "1b", 0.5, 0.5, 0.5]], "relaxed_in": "r²SCAN", "starting_structure": "a measured one from the Crystallography Open Database"}, "ground_state": {"method": "r²SCAN", "program": "our DFT code", "energy_above_hull_meV_per_atom": 0, "magnetic_order": "none"}, "run_times": {"this_property": ["Our DFT code, r²SCAN single point with Bader charges (2 atoms, 5,488 k-points): 3 s on 4 vCPUs (AMD EPYC)."]}}